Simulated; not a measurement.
{"formula": "CaFe2NpO6", "space_group": "P1", "property": "relaxed structure and formation energy", "method": {"name": "r²SCAN+U (U = 2.5 eV on Fe and 1 eV on Np)", "program": "dft", "known_error": "On 18 oxides and halides of Np and Pu in our tests, each left out of the fit of its elements' energies, it missed measured formation enthalpies by 0.04 eV per atom on average, but, partly against estimated enthalpies, it put some halides 0.05 to 0.27 too low."}, "notes": ["A learned potential took the relaxation's first steps, and DFT finished it. No distortion of lower symmetry was looked for, except any that an order of spins or orbitals brings, so the crystal may be unstable against one.", "The values with spin–orbit coupling rest on a further run, with no atom moved and the spins started along c. All the others leave it out.", "The hull is built from a list of measured and predicted phases of these elements, in the same method. Most of those were relaxed by a learned potential and then loosely by DFT, which in a few left the potential's cell as it was.", "The energies of the metals with a U, and of O₂, F₂ and Cl₂, each have a shift that is fitted to measured formation enthalpies.", "A label such as Fe1 counts that element's sites, in the structure's order.", "The formation energy is relative to fcc Ca, Fe's fitted energy, Np's fitted energy and O₂'s fitted energy.", "Our list of phases has no other structure of this formula, so none was compared.", "The moments on neptunium are the spins alone, without the orbital moment, which opposes the spin and is usually as large or larger. The real moments on neptunium, and their order, may be quite different, or they may vanish.", "Neptunium has no stable isotope, so this crystal is radioactive.", "The formation energy isn't corrected for spin–orbit coupling.", "In our tests on oxides, the gap in r²SCAN with a U missed measured ones by 0.5 eV on average, and was about as often too wide as too narrow.", "With spin–orbit coupling a gap in r²SCAN+U is usually too narrow, so it needn't be nearer the real one than the gap without.", "r²SCAN+U can choose the wrong magnetic order, or give one to a crystal that really has none."], "caution": "Some of these results are doubtful; see the notes after them.", "values": {"formation_energy_eV_per_atom": -2.455, "energy_above_hull_meV_per_atom": 178, "band_gap_eV": 1.16, "gap_is_direct": false, "least_direct_gap_eV": 1.18, "density_g_per_cm3": 6.31, "volume_Å3_per_atom": 12.75, "magnetic_order": "ferrimagnetic", "kind_of_order_is_decided_in_this_method": true, "net_moment_μB_per_formula_unit": 1.0, "band_gap_with_spin_orbit_eV": 0.98, "dimensions_of_bonding": 3, "is_polar": true, "nearest_neighbours_Å": {"Fe–O": 1.99, "Np–O": 2.02, "Ca–O": 2.27}, "neighbours": {"Ca": "6 O at 2.27 to 2.43 Å [CaO₆ octahedron, angles 77 to 106°]", "Fe1": "6 O (4 at 1.99 to 2.13 and 2 at 2.42 to 2.44 Å) [FeO₆ octahedron, uneven bonds, angles 70 to 104°]", "Fe2": "6 O (5 at 2.00 to 2.20 and 1 at 2.49 Å) [FeO₆ octahedron, uneven bonds, angles 77 to 103°]", "Np": "6 O at 2.02 to 2.14 Å [NpO₆ octahedron, angles 81 to 101°]", "O1, O3 and O4": "1 Np at 2.10 to 2.14 Å, 2 Fe at 2.07 to 2.20 Å and 1 Ca at 2.29 to 2.39 Å", "O2, O5 and O6": "1 Np at 2.02 to 2.08 Å, 2 Fe (1 at 1.99 to 2.11 and 1 at 2.42 to 2.49 Å) and 1 Ca at 2.27 to 2.43 Å"}, "shortest_distances_of_other_pairs_Å": {"Fe–Np": 3.04, "Ca–Fe": 3.05, "Fe–Fe": 3.77, "Ca–Np": 3.85}, "lowest_mixture_of_other_formulas": [{"formula": "CaFe2O4", "space_group": "Pnma", "share_of_atoms": 0.7, "formation_energy_eV_per_atom": -2.192, "structure_is_from": "the Materials Project"}, {"formula": "NpO2", "space_group": "Fm-3m", "share_of_atoms": 0.3, "formation_energy_eV_per_atom": -3.662, "structure_is_from": "the Materials Project"}], "energy_above_that_mixture_meV_per_atom": 178}, "structure": {"cell": {"a": 5.413, "b": 5.488, "c": 5.756, "alpha": 90.53, "beta": 116.39, "gamma": 119.47}, "sites": [["Ca", "1a", 0, 0, 0], ["Fe", "1a", 0.5665, 0.2755, 0.8502], ["Fe", "1a", 0.5998, 0.8217, 0.3825], ["Np", "1a", 0.9832, 0.4906, 0.4667], ["O", "1a", 0.0967, 0.2094, 0.6638], ["O", "1a", 0.1194, 0.4367, 0.2049], ["O", "1a", 0.4681, 0.8854, 0.661], ["O", "1a", 0.5232, 0.1044, 0.1712], ["O", "1a", 0.7778, 0.6874, 0.2092], ["O", "1a", 0.7949, 0.5562, 0.6864]], "relaxed_in": "r²SCAN+U (U = 2.5 eV on Fe and 1 eV on Np)", "before_relaxation": {"source": "a calculated one from the Alexandria database", "space_group": "P1", "cell": {"a": 5.505, "b": 5.532, "c": 5.848, "alpha": 90.02, "beta": 117.01, "gamma": 119.74}, "sites": [["Ca", "1a", 0, 0, 0], ["Fe", "1a", 0.5656, 0.2764, 0.8488], ["Fe", "1a", 0.5956, 0.8094, 0.386], ["Np", "1a", 0.979, 0.4878, 0.4646], ["O", "1a", 0.0964, 0.2141, 0.6667], ["O", "1a", 0.1104, 0.4299, 0.2033], ["O", "1a", 0.4586, 0.8775, 0.6639], ["O", "1a", 0.5226, 0.1059, 0.1786], ["O", "1a", 0.7833, 0.6877, 0.2106], ["O", "1a", 0.794, 0.5603, 0.681]]}}, "notes_on_the_results": {"notes": ["Through its 6 O, Ca shares a face with 1 Fe, edges with 3 Fe, and corners with 3 Fe and 6 Np. Through its 6 O, Fe1 shares a face with 1 Np, edges with 3 Ca, and corners with 6 Fe (Fe–O–Fe 128 to 141°) and 3 Np. Through its 6 O, Fe2 shares a face with 1 Ca, edges with 3 Np, and corners with 3 Ca and 6 Fe (Fe–O–Fe 128 to 141°). Through its 6 O, Np shares a face with 1 Fe, edges with 3 Fe, and corners with 6 Ca and 3 Fe.", "Occupations of the d and f shells' natural orbitals, out of 1 for each spin, with U = 2.5 eV on Fe and 1 eV on Np: Fe1, majority 1.00, 0.99 × 3, 0.98 and minority 0.97, 0.13, 0.08, 0.05, 0.04; Fe2, majority 1.00 × 2, 0.99 × 3 and minority 0.88, 0.15, 0.09, 0.06, 0.05; Np, majority 1.00, 0.43, 0.40, 0.33, 0.16, 0.14, 0.12 and minority 0.27, 0.24, 0.21, 0.13, 0.12, 0.10, 0.01. These 5f orbitals are found without spin–orbit coupling, which would mix them, so the real states are combinations of them.", "The electrons with a U may settle in several states, and this is the lowest that a search found in this cell.", "The band gap is indirect, from a point near k = (0.35, −0.12, 0.31) to the zone-boundary point k = (0, 0, 0.5). Both edges of the gap belong to the majority spin. The least direct gap within one spin lies at a point near k = (0.3, −0.08, 0.3). Here k is in the reciprocal axes of the conventional cell."]}, "run_times": {"relaxation_and_ground_state": ["The learned potential PET-OMat, first guess at the structure, which DFT may not use (10 atoms): 12 s on 4 vCPUs (AMD EPYC).", "r²SCAN+U single point, 12 runs (10 atoms): from 40 s (80 k-points, light settings) to 3.1 min (100 k-points, spin-polarised) on 4 vCPUs (Intel Xeon), summing to 22 min.", "r²SCAN+U single point, 31 runs (spin-polarised): from 14 s (20 atoms, 40 k-points, light settings) to 84 s (10 atoms, 100 k-points) on 16 vCPUs, summing to 19 min.", "r²SCAN+U search for the lowest filling of the orbitals, 2 runs (10 atoms, 3×3×3 k-mesh, spin-polarised, light settings): 43 s to 2.2 min each on 4 vCPUs (Intel Xeon).", "r²SCAN+U relaxation, 3 runs (spin-polarised): from 4.3 min (10 atoms, 80 k-points, 10 steps) to 6.5 min (10 atoms, 100 k-points, 20 steps) on 16 vCPUs (Intel Xeon), summing to 16 min.", "r²SCAN+U single point with band energies, 3 runs (10 atoms, 7×7×7 k-mesh, spin-polarised): from 39 s (bands at 262 k-points) to 85 s (bands at 30 k-points) on 16 vCPUs, summing to 3.4 min.", "r²SCAN+U single point with band energies (10 atoms, 48 k-points, bands at 21 k-points, spin-polarised): 68 s on 4 vCPUs (Intel Xeon).", "r²SCAN+U+SOC single point with band energies, 2 runs (10 atoms, 48 k-points): 2.0 min (bands at 21 k-points) and 2.5 min (with a search for the band edges over many further k-points) on 16 vCPUs.", "Together these used 13 vCPU-hours."]}}